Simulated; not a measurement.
{"formula": "LiCeClF4", "space_group": "C2/m", "property": "effective masses", "method": {"name": "r²SCAN without spin–orbit coupling or phonons, as the bare bands' conductivity masses, averaged over each edge's carriers at 300 K", "program": "The DFT code and BoltzTraP2 26.3.1"}, "notes": ["A carrier's mass is the harmonic mean over directions.", "The distance to the next band is the least at one k-point, among the states within 0.1 eV of the edge.", "A density-of-states mass gives the effective density of states at 300 K, and can lie under the conductivity mass where a band isn't parabolic.", "Values are capped at 50 mₑ. A heavier mass is only rough, and the interpolation's noise can make it far too light.", "Coordinates of k are in the reciprocal axes of the conventional cell.", "The remaining notes are on the crystal's structure and ground state.", "The gap of a halide in r²SCAN is typically 25 to 35% too narrow, by our tests."], "caution": "Some of these results are doubtful; see the notes after them.", "structure": {"cell": {"a": 10.286, "b": 7.105, "c": 6.9, "beta": 107.43}, "sites": [["Li", "4i", 0.1345, 0, 0.2829], ["Ce", "4i", 0.2664, 0, 0.8795], ["Cl", "4i", 0.4887, 0, 0.2288], ["F", "4i", 0.052, 0, 0.8031], ["F", "4i", 0.2115, 0, 0.558], ["F", "8j", 0.2041, 0.1875, 0.1413]], "relaxed_in": "r²SCAN", "starting_structure": "a calculated one from the Alexandria database"}, "values": {"electron_mass_mₑ": "over 50", "electron_masses_by_direction_mₑ": {"along a": "over 50", "along b": "over 50", "normal to the ab plane": "over 50"}, "electron_density_of_states_mass_mₑ": 37, "effective_density_of_conduction_states_at_300_K_per_cm3": 5.7e+21, "conduction_bottom_at": "zone-boundary point k = (1, 0, −0.5)", "distance_to_the_next_conduction_band_eV": 0.02, "hole_mass_mₑ": 2.2, "hole_masses_by_direction_mₑ": {"along c": 0.72, "along b": "over 50", "normal to the bc plane": "over 50"}, "hole_density_of_states_mass_mₑ": 12, "effective_density_of_valence_states_at_300_K_per_cm3": 1e+21, "valence_top_at": "zone-boundary point k = (0.5, 0.5, 0)", "distance_to_the_next_valence_band_eV": 0.29}, "ground_state": {"method": "r²SCAN", "program": "dft", "energy_above_hull_meV_per_atom": 6, "magnetic_order": "none"}, "notes_on_the_results": {"notes": ["The conduction band comes within 0.02 eV of its bottom at the zone-boundary point k = (1, 0, 0) too.", "Electrons, whose edge lies at the zone-boundary point k = (1, 0, −0.5): 81 mₑ along a, 140 along b and 19000 normal to the ab plane, with a harmonic mean of 160. Their band comes within 0.02 eV of that edge at the zone-boundary point k = (1, 0, 0), where the gap counts as direct. Their density-of-states mass, with all bands and valleys, is 37.2 mₑ. At the edge's own wavevector, the next band lies 0.08 eV higher. Among the states within 0.1 eV of the edge, that vertical distance falls to about 0.02 eV.", "The valence band comes within 0.02 eV of its top at the zone-boundary point k = (1, 0, 0) too.", "Holes, whose edge lies at the zone-boundary point k = (0.5, 0.5, 0): 0.72 mₑ along c, 2800 along b and 3300 normal to the bc plane, with a harmonic mean of 2.16. Their band comes within 0.02 eV of that edge at the zone-boundary point k = (1, 0, 0), where the gap counts as direct. Their density-of-states mass, with all bands and valleys, is 12.0 mₑ. At the edge's own wavevector, the next band lies 0.46 eV lower. Among the states within 0.1 eV of the edge, that vertical distance falls to about 0.29 eV.", "The gap of these bands, 1.29 eV, is well under HSE06's with spin–orbit coupling, 2.35, so their edges may be other states than the real ones, or have other shapes.", "The conduction band may be cerium's 4f, which r²SCAN misplaces."], "on_the_method": {"known_error": "We have no test on bands as narrow as its electrons', whose masses depend strongly on the functional, and whose real carriers often hop as small polarons."}}, "run_times": {"this_property": ["r²SCAN single point with band energies, 5 runs (14 atoms, 48 k-points): from 8 s (bands at 72 k-points) to 14 s (bands at 320 k-points) on 16 vCPUs (AMD EPYC), summing to 55 s.", "BoltzTraP2, band interpolation and Boltzmann transport (14 atoms, 16 bands, 592 irreducible k-points): 12 s on 4 vCPUs (Intel Xeon).", "Together these used 15 vCPU-minutes."]}}